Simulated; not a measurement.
{"formula": "PbSn3Br8", "space_group": "R-3m", "property": "refractive index and optical absorption", "method": {"name": "r²SCAN+rVV10 by independent particles, moved to HSE06's gap, without excitons, local fields, phonons or spin–orbit coupling", "program": "dft", "known_error": "In our tests on 54 crystals with direct gaps over 1.2 eV, it missed the refractive index measured below the gap by 3% on average, while Abbe numbers were about a quarter too high, and absorption near the edge was often only half the measured."}, "notes": ["Local fields would lower the index and the absorption most for light polarised perpendicular to its layers. In our tests on four layered semiconductors, that index less the one within the layers was 0.2 to 0.6 too high, so a large birefringence may be half the real one, and a small one many times too small or of the wrong sign. If p, d or f levels of Pb form a band edge, spin–orbit coupling mixes them, which can brighten a weak or forbidden transition, though not one that parity forbids, and can shrink the spread between polarisations.", "The onsets share the error of HSE06's gap. In our tests on ten halides of Tl or Pb, HSE06 without spin–orbit coupling missed the measured gap by 0.3 eV on average, either way.", "In our tests on five halides of Tl or Pb, HSE06's gap with the coupling was 0.4 to 1.0 eV narrower than the measured one.", "Coordinates of k are in the reciprocal axes of the conventional cell.", "The remaining notes are on the crystal's structure and ground state.", "Without spin–orbit coupling, the gap in r²SCAN+rVV10 of a halide of Tl or Pb is typically about 10% too narrow.", "With spin–orbit coupling a gap in r²SCAN+rVV10 is usually too narrow, so it needn't be nearer the real one than the gap without."], "caution": "Some of these results are doubtful; see the notes after them.", "values": {"refractive_index_at_long_wavelengths": 2.27, "electronic_permittivity": 5.17, "refractive_index_at_589_nm": 2.41, "refractive_index_at_589_nm_by_polarisation": {"across c": 2.44, "along c": 2.35}, "birefringence_at_long_wavelengths": 0.081, "birefringence_at_589_nm": 0.085, "abbe_number": 12, "onset_of_direct_absorption_at_1_per_μm_eV": 3.0, "onset_above_band_gap_eV": 0.28, "onset_of_direct_absorption_at_10_per_μm_eV": 3.66, "direct_absorption_at_589_nm_per_μm": 0, "efficiency_of_an_ideal_solar_cell_0.5_μm_thick_by_direct_absorption_percent": 4.5}, "structure": {"cell": {"a": 8.688, "c": 18.84}, "sites": [["Pb", "3a", 0, 0, 0], ["Sn", "9e", 0.5, 0, 0], ["Br", "6c", 0, 0, 0.2457], ["Br", "18h", 0.1645, 0.8355, 0.5786]], "relaxed_in": "r²SCAN+rVV10", "starting_structure": "a calculated one from the Alexandria database"}, "ground_state": {"method": "r²SCAN+rVV10", "program": "dft", "energy_above_hull_meV_per_atom": 50, "magnetic_order": "none"}, "notes_on_the_results": {"notes": ["Every transition is moved up by 0.49 eV, which makes the least direct gap 2.82 eV, as in HSE06. The band gap in HSE06 is 2.72 eV, and without phonons nothing is absorbed between the two.", "The transition across r²SCAN+rVV10's least direct gap, at the zone-boundary point k = (0, 0, 1.5), is weak: its Kane energy 2|p|²/m is 0.85 eV, as a mean over polarisations (0.00 across c and 2.6 along c). The first transition at that point whose mean Kane energy is 1 eV or more lies 1.37 eV higher.", "Some polarisation reaches 1 per μm at 2.84 eV, and at 3.45 eV all of them do, a spread of 0.61 eV. By axis, it is first reached at 3.45 eV across c and 2.84 eV along c.", "Up to 10 eV, the mean ε₂, smoothed by 0.1 eV, has a peak of 12 at 5.2 eV.", "Sunlight (AM1.5G) offers 3.8 mA/cm² above the band gap of 2.72 eV, of which a film 500 nm thick on a mirror, with no reflection at its front, absorbs 2.0 by direct transitions. With only the radiative loss of a perfect absorber with that gap, a film's efficiency would be 4.5%.", "Spin–orbit coupling, which is left out, narrows the least direct gap by 0.18 eV, and may move the onsets by as much. The Abbe number would be lower, with the edge so near to blue light."]}, "run_times": {"this_property": ["HSE06 single point with band energies (12 atoms, 3×3×3 k-mesh, bands at 3 k-points): 17 s on 16 vCPUs (Intel Xeon).", "r²SCAN+rVV10 single point with independent-particle optics (12 atoms, 50 k-points, 127 bands, k·p interpolation between the k-points): 66 s on 4 vCPUs (Intel Xeon).", "r²SCAN+rVV10 single point with independent-particle optics (12 atoms, 50 k-points, 1 k-point for the optics, 25 empty bands): 25 s on 4 vCPUs (AMD EPYC).", "Together these used 11 vCPU-minutes."]}}